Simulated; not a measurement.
{"formula": "Li2TaNbO6", "space_group": "R3", "property": "Bader charges", "method": {"name": "r²SCAN, with Bader's analysis of the density", "program": "our DFT code", "known_error": "In our tests on over 100 crystals, our DFT code's and VASP's mean charges of an element differed by 0.01 e in the median, and by about 0.3 e at most, in perchlorates, where our DFT code's match a calculation with all the electrons."}, "notes": ["A Bader charge is not an oxidation state: in a salt it's usually smaller, and in an alloy it also counts how the atoms share the space.", "Our own script averages the atoms' charges, and gives any maximum of the density on a bond between two like atoms of a non-metal or metalloid to those atoms.", "The values leave out spin–orbit coupling.", "The remaining notes are on the crystal's structure and ground state.", "In a wide-gap oxide of Ti, V, Nb, Ta, Mo or W, the gap in r²SCAN is typically 0 to 15% below the measured edge of absorption, by our tests."], "values": {"mean_charges_e": {"Li": 0.91, "Ta": 3.02, "Nb": 2.9, "O": -1.29}, "mean_basin_volumes_Å3": {"Li": 3.1, "Ta": 9.1, "Nb": 9.0, "O": 13.5}}, "structure": {"cell": {"a": 5.136, "c": 13.84}, "sites": [["Li", "3a", 0, 0, 0], ["Li", "3a", 0, 0, 0.4965], ["Ta", "3a", 0, 0, 0.7152], ["Nb", "3a", 0, 0, 0.2159], ["O", "9b", 0.0456, 0.3437, 0.7814], ["O", "9b", 0.0466, 0.7029, 0.2817]], "relaxed_in": "r²SCAN", "starting_structure": "an ordered model of a disordered alloy, made by putting other elements into a structure from the Materials Project or the Crystallography Open Database and relaxing it with the learned potential PET-OMat"}, "ground_state": {"method": "r²SCAN", "program": "our DFT code", "energy_above_hull_meV_per_atom": 2, "magnetic_order": "none"}, "run_times": {"this_property": ["Our DFT code, r²SCAN single point with Bader charges (10 atoms, 432 k-points): 13 s on 4 vCPUs (AMD EPYC)."]}}